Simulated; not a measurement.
{"step": "CHOH* → HCO* + H*", "face": "Mo(321)", "about": "Part of a network of reactions for the thermal atomic layer deposition of Mo on itself. The slab was cut from the crystal at rev-vdW-DF2's lattice (a = 3.149 Å), and is 8.2 Å thick, with its lowest 45% of atoms held. It has narrow (110) terraces, between close-packed steps. In rev-vdW-DF2's tests of this slab with Cl, CO and an adatom, a finer k-mesh than the energies' moved an energy of adsorption by up to 0.02 eV (0.9%), a wider cell (where the site was the same) by 0.010 eV (0.5%), and more held layers by 0.007 eV (0.4%), where the percentages are of those energies' mean size.", "method": "Plane-wave PAW DFT in our DFT code. rev-vdW-DF2 made the structures and vibrations, from starts that learned potentials proposed, and r²SCAN+rVV10, optB88-vdW and RPBE are single points on those structures. optB88-vdW is close kin to rev-vdW-DF2, so their agreement shows little, and RPBE has no dispersion, so it binds large fragments too weakly. A star marks what is adsorbed. Each fragment is alone in its cell on a clean face, where a film that grows is crowded and rough. Energies are electronic, with no zero-point energy unless they say so. The slab is Mo66, with its lowest 30 atoms held, in a cell of 1.11 nm² by 25 Å, with a dipole correction. Its k-mesh is 2×2 shifted for structures and 3×3 for energies, which are extrapolated from a Gaussian smearing of 0.2 eV. Each energy had a search for lower electronic states. rev-vdW-DF2's also tested for a magnet, and the other methods have spin only where it found one. Wavenumbers are with the slab held still, so by the reduced mass the stretch of a bond to one of its atoms is too low, by up to about half where that atom is much the lighter. Reactants and products are each at their lowest found, and apart, from runs that aren't among those timed here. Atoms count as bonded within 1.22 times the sum of their covalent radii plus 0.1 Å, and hollows of different stacking aren't told apart.", "search": "The learned potential PET-MAD began 18 scans and 40 guesses with the bonds half made, and refined the lowest, which it also tried at 24 other places. Another learned potential climbed from 32 copies of the lowest tops. DFT tried 4 of the lowest paths, and a lower one may exist. Moves between sites and conformers are taken to be faster than the step. One calculator jumped between all these structures, which is the likely cause of any warning on its trajectory's energy.", "known_errors": ["Against 15 barriers of small molecules on Ru, Rh, Ir and NiAl, derived from measurements (three are those of functionals that match molecular beams, one of them RPBE), the mean absolute error was 0.41 eV (46% of the mean size) in rev-vdW-DF2, 0.50 (55%) in r²SCAN+rVV10, 0.35 (39%) in optB88-vdW and 0.16 (18%) in RPBE. On average rev-vdW-DF2 put the 7 from the gas 0.56 eV (77%) too low, the 5 splittings on the surface 0.29 eV (31%) too low and the 3 recombinations 0.28 eV (22%) too high. In rev-vdW-DF2, 29 differences between them of over 0.2 eV (0.87 on average) were 58% off, and 86% had the right sign. So rev-vdW-DF2 missed our pass mark (0.2 eV and 25%, with differences under 50% off and 85% right in sign). RPBE met it. Trends between faces are barely tested. No measured case had a halogen, a precursor or a large ligand, or was on Mo or a silicide.", "A random 162 steps were searched again on PET-MAD alone, about three times as hard and from another seed. In rev-vdW-DF2 its top was over 0.1 eV lower (about 14% of a typical barrier) in 24, and that much higher in 11. Only 10 of the lower ones were converged saddles that lead to the products, and those were at most 0.5 eV lower.", "As a test of the program alone, VASP made r²SCAN+rVV10 single points on the same structures for 1099 steps of smaller fragments without spin. Its barriers differed from our DFT code's by a mean 0.004 eV (0.6% of their mean size), and by at most 0.03."], "outcome": "The top is a saddle that was converged on DFT's forces, with a negative curvature along its mode. DFT relaxations from its two sides gave the structures before and after it. Those could stop at 0.05 eV/Å, so either may be a shelf and no true minimum.", "top_above_the_reactants_eV": {"rev-vdW-DF2": 0.43, "r²SCAN+rVV10": 0.49, "optB88-vdW": 0.47, "RPBE": 0.5, "range": "0.07 eV, 15% of their mean size (0.06 eV without RPBE)"}, "reaction_energy_eV": {"rev-vdW-DF2": -1.49, "r²SCAN+rVV10": -1.71, "optB88-vdW": -1.53, "RPBE": -1.53, "range": "0.22 eV, 14% of their mean size (0.22 eV without RPBE)", "signs": "agree"}, "rates": {"about": "By transition-state theory, at kT/h over the highest in free energy of the top and the two sides, with no tunnelling, diffusion or count of equivalent paths. Where two fragments meet, a constant is per site, and is to be multiplied by both coverages. The adsorbate's atoms vibrate harmonically on a rigid slab, with imaginary modes and those under 50 cm⁻¹ raised to that, which understates the entropy of what is loosely bound.", "°C": [200, 300, 400], "forward": {"rev-vdW-DF2_zero_point_change_to_the_top_eV": -0.19, "rev-vdW-DF2_prefactor_over_the_top_at_300_°C_per_s": "8.4e+12", "log10_rate_constant_per_s": {"rev-vdW-DF2": [10.2, 10.8, 11.1], "r²SCAN+rVV10": [9.6, 10.3, 10.7], "optB88-vdW": [9.8, 10.4, 10.9], "RPBE": [9.5, 10.1, 10.6], "range": [0.7, 0.7, 0.5], "range_without_RPBE": [0.6, 0.5, 0.4]}}, "backward": {"rev-vdW-DF2_zero_point_change_to_the_top_eV": -0.06, "rev-vdW-DF2_prefactor_over_the_top_at_300_°C_per_s": "1.0e+13", "log10_rate_constant_per_s": {"rev-vdW-DF2": [-6.9, -3.4, -0.9], "r²SCAN+rVV10": [-9.8, -5.8, -2.9], "optB88-vdW": [-7.7, -4.0, -1.4], "RPBE": [-8.1, -4.4, -1.7], "range": [2.9, 2.4, 2.0], "range_without_RPBE": [2.9, 2.4, 2.0]}}}, "in_rev-vdW-DF2": {"apart": {"CHOH*": "C to 3 Mo; O to 1 Mo", "HCO*": "C to 3 Mo; O to 2 Mo", "H*": "H to 2 Mo"}, "along_the_path": {"before": {"eV_against_the_top_on_the_structures_mesh": -0.41, "parting_O3–H4_Å": 1.0, "bonded": "C to 3 Mo; O to 1 Mo"}, "top": {"eV_against_the_top_on_the_structures_mesh": 0.0, "parting_O3–H4_Å": 1.32, "bonded": "C to 3 Mo; O to 1 Mo; H to 1 Mo"}, "after": {"eV_against_the_top_on_the_structures_mesh": -1.03, "parting_O3–H4_Å": 2.52, "bonded": "C to 3 Mo; O to 1 Mo; H to 3 Mo"}}, "at_the_top": {"bonds_to_the_slab_Å": {"C1–Mo(s)": [2.25, 2.27, 2.32], "O3–Mo(s)": [2.15], "H4–Mo(s)": [2.11]}, "own_bonds_Å": {"C1–H2": 1.1, "C1–O3": 1.44}, "bader_charge_e": -1.07, "bader_charges_e": {"C1": -0.2, "H2": 0.03, "O3": -0.99, "H4": 0.09}, "work_function_eV": {"clean": 4.45, "with_it": 4.5}, "d_band_centre_of_the_bonded_atoms_when_clean_eV": -0.2, "largest_move_of_a_slab_atom_Å": 0.28, "wavenumbers_cm-1": "1433i 143 255 316 354 475 696 759 878 1028 1179 2938", "structure_Å": "C1 0.00 0.00 0.66; H2 0.60 -0.42 1.48; O3 -1.28 0.40 1.20; H4 -1.44 1.50 0.47; Mo(s) 0.10 -0.74 -1.45; Mo(s) 0.98 1.59 -0.63; Mo(s) -1.79 -1.36 0.08; Mo(s) -1.98 1.14 -1.54"}}, "run_times": ["a search for a fragment's poses with the learned potential PET-MAD (70 atoms): 116 s on 16 vCPUs (AMD EPYC).", "a search for a step's saddles with the learned potential PET-MAD (70 atoms): 513 s on 16 vCPUs (AMD EPYC).", "rev-vdW-DF2 search for a saddle and its ends in our DFT code, with the learned potential PET-MAD choosing the steps, 2 runs (70 atoms): 363 to 956 s each on 16 vCPUs (AMD EPYC).", "rev-vdW-DF2 relaxation of a slab in our DFT code (66 atoms): 29 s on 16 vCPUs (AMD EPYC).", "rev-vdW-DF2 single point on a slab in our DFT code, with a search for lower electronic states, 3 runs (66 to 70 atoms): 16 to 325 s each on 16 vCPUs (AMD EPYC).", "r²SCAN+rVV10 single point on a slab in our DFT code, with a search for lower electronic states, 2 runs (66 to 70 atoms): 117 to 356 s each on 16 vCPUs (AMD EPYC, Intel Xeon).", "optB88-vdW single point on a slab in our DFT code, with a search for lower electronic states, 2 runs (66 to 70 atoms): 36 to 62 s each on 16 vCPUs (AMD EPYC).", "RPBE single point on a slab in our DFT code, with a search for lower electronic states, 2 runs (66 to 70 atoms): 34 to 51 s each on 16 vCPUs (AMD EPYC).", "searches for saddles and their ends with a learned potential, and not DFT (70 atoms): 22 s on one shared H100.", "rev-vdW-DF2 force constants of an adsorbate by finite differences in our DFT code (70 atoms): 432 s on 16 vCPUs (AMD EPYC)."]}